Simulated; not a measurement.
{"formula": "ZrNF", "space_group": "P2_1/c", "property": "surface energy and band edges", "of": {"face": "(1 0 0)", "termination": "F, with Zr at 1.96 Å beneath it as cut"}, "method": {"name": "r²SCAN on a slab, with HSE06 for the band edges that are marked so", "program": "dft", "known_error": "In our tests on ten faces, ionisation energies were on average 0.4 eV off in HSE06 and 0.8 in r²SCAN, and up to 1.1 and 1.7 too low (MgO), and seven faces' affinities 0.3 and 0.4 eV off on average, and up to 0.9 and 1.2; the surface energy is untested."}, "notes": ["The cut isn't flat, but goes round some atoms.", "The cut breaks 27.9 Zr–F (2.37 to 2.41 Å) bonds per nm², for the two new faces together.", "The slab is bare and stoichiometric. A learned potential (PET-OMat) chose its cut and starting positions, from which r²SCAN relaxed it, with its middle held. A reconstruction may have been missed.", "The remaining notes are on the crystal's structure and ground state.", "The gap in r²SCAN is typically 20 to 30% too narrow, by our tests."], "caution": "Some of these results are doubtful; see the notes after them.", "structure": {"cell": {"a": 5.376, "b": 5.323, "c": 5.395, "beta": 99.98}, "sites": [["Zr", "4e", 0.1796, 0.0214, 0.2848], ["N", "4e", 0.0374, 0.7473, 0.5092], ["F", "4e", 0.4508, 0.1708, 0.6591]], "relaxed_in": "r²SCAN", "starting_structure": "a calculated one from the Materials Project", "slab": {"atoms": 36, "thickness_A": 15.9, "surface_cell": {"a": 5.32, "b": 5.39, "gamma": 90.0}}}, "values": {"surface_energy_J_per_m2": 1.02, "ionisation_energy_eV": 7.96, "electron_affinity_eV": 5.38, "ionisation_energy_hse06_eV": 8.57, "electron_affinity_hse06_eV": 5.27, "gap_at_face_eV": 2.57, "tensile_surface_stress_averaged_over_directions_N_per_m": -3.9, "outer_atoms_move_out_from_slab_middle_A": {"F": -0.1}}, "ground_state": {"method": "r²SCAN", "program": "dft", "energy_above_hull_meV_per_atom": 0, "magnetic_order": "none"}, "notes_on_the_results": {"notes": ["Relaxing moves F atoms by up to 1.3 Å, so the values are of a face that has rearranged, and may no longer end as it was cut.", "Another cut of this face gives 0.85 J/m²."]}, "run_times": {"this_property": ["The learned potential PET-OMat, first guess at the structure, which DFT may not use (12 atoms): 11 s on 4 vCPUs (AMD EPYC).", "The learned potential PET-OMat, screening and relaxations of candidate slabs, 3 runs (at most 128 atoms): from 1.9 min (1 face) to 7.2 min (15 faces) on 16 vCPUs (AMD EPYC), summing to 12 min.", "r²SCAN relaxation in a fixed cell, 2 runs (24 atoms, 12 k-points, cell with vacuum, 6 steps): 14 to 16 s each on 4 vCPUs.", "r²SCAN single point, 3 runs: from 11 s (12 atoms, 80 k-points) to 20 s (24 atoms, 16 k-points, cell with vacuum) on 4 vCPUs, summing to 44 s.", "r²SCAN relaxation in a fixed cell, 6 runs (cell with vacuum): from 13 s (36 atoms, 12 k-points, 5 steps) to 30 s (72 atoms, 9 k-points, 5 steps) on 16 vCPUs (AMD EPYC), summing to 2.1 min.", "r²SCAN single point, 6 runs (cell with vacuum): from 10 s (48 atoms, 9 k-points) to 21 s (60 atoms, 12 k-points) on 16 vCPUs (AMD EPYC), summing to 89 s.", "r²SCAN single point, 6 runs: from 7 s (12 atoms, 72 k-points) to 19 s (48 atoms, 4 k-points, cell with vacuum) on 4 vCPUs (AMD EPYC), summing to 74 s.", "r²SCAN single point with band energies, 4 runs (cell with vacuum): from 23 s (36 atoms, 16 k-points, bands at 28 k-points) to 43 s (72 atoms, 9 k-points, bands at 20 k-points) on 16 vCPUs (AMD EPYC), summing to 2.2 min.", "r²SCAN single point with band energies, 2 runs (12 atoms, bands at 1 k-point): 6 s (72 k-points) and 6 s (54 k-points) on 4 vCPUs (AMD EPYC).", "HSE06 single point with band energies (12 atoms, 72 k-points, bands at 5 k-points): 16 s on 16 vCPUs (AMD EPYC).", "HSE06 single point, 4 runs (cell with vacuum): from 23 s (24 atoms, 9 k-points) to 47 s (48 atoms, 4 k-points) on 16 vCPUs (AMD EPYC), summing to 2.4 min.", "Together these used 5.5 vCPU-hours.", "These runs were for 4 cuts of its faces together."]}}